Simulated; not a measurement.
{"series": "AlCpCl2* (Cp is cyclopentadienyl, C5H5), on the clean faces of conductors", "what_changes": "the face", "about": "These values are gathered from the members' own records, and the series may have further members that aren't given here. A pair of members is compared in the methods that have both. The methods disagree on it if two put it in opposite orders, each by more than any stated margin, and it's otherwise too close to tell if one is within that margin. Signs are counted likewise. A percentage is null where the mean size is within the margin. Agreement between methods doesn't show that they're right.", "quantities": [{"quantity": "the energy of AlCpCl2(g) → AlCpCl2*, in eV", "methods_and_checks": ["Plane-wave PAW DFT. rev-vdW-DF2 made the structures and vibrations, from starts that learned potentials proposed, and r²SCAN+rVV10, optB88-vdW and RPBE are single points on those structures. optB88-vdW is close kin to rev-vdW-DF2, so their agreement shows little, and RPBE has no dispersion, so it binds large fragments too weakly. A star marks what is adsorbed. Each fragment is alone in its cell on a clean face, where a film that grows is crowded and rough. Energies are electronic, with no zero-point energy unless they say so. Against 9 binding energies of H, O and small molecules on Ru, Rh and Ir, derived from measurements, the mean absolute error was 0.33 eV (29% of the mean size) in rev-vdW-DF2, 0.49 (43%) in r²SCAN+rVV10, 0.33 (29%) in optB88-vdW and 0.29 (25%) in RPBE. In rev-vdW-DF2, all of them were too strong. RPBE's error is mostly that of NH₃ and two alkanes, which it binds too weakly or not at all. In rev-vdW-DF2, 7 differences between them of over 0.2 eV (0.61 on average) were 25% off, and 100% had the right sign. So rev-vdW-DF2 missed our pass mark (0.2 eV and 25%, with differences under 50% off and 85% right in sign). Trends between faces are barely tested. No measured case had a halogen, a precursor or a large ligand, or was on Mo or a compound. In all 26 whole reactions that were checked against tabulated enthalpies (of metal halides, carbonyls and RuO₄), all four methods put the way from the gaseous precursor to the film too far uphill, by a mean 1.6 to 1.9 eV a molecule (47% to 57% of the mean size). Their spread doesn't show this error, and how it's shared among the steps is unknown."], "members": [{"member": "Al₃Sc(111)", "note": "In DFT 1 of its 5 starts didn't stay whole, and the lowest of those became AlCl2* + (Cp)*, so this minimum may be a high and short-lived one, whose energy is no guide to how strongly the face binds it.", "rev-vdW-DF2": -1.94, "r²SCAN+rVV10": -1.86, "optB88-vdW": -2.04, "RPBE": -0.56}, {"member": "Al₃Ta(110)", "rev-vdW-DF2": -2.46, "r²SCAN+rVV10": -2.46, "optB88-vdW": -2.45, "RPBE": -1.14}, {"member": "Al₃Ti(110)", "rev-vdW-DF2": -2.19, "r²SCAN+rVV10": -2.14, "optB88-vdW": -2.18, "RPBE": -0.89}, {"member": "CoAl(110)", "note": "It has a ring that lies on the slab, and holds its Al by only one carbon, so it's well on the way to splitting.", "rev-vdW-DF2": -3.2, "r²SCAN+rVV10": -3.64, "optB88-vdW": -3.0, "RPBE": -1.3}, {"member": "D0₂₃-ZrAl₃(110)", "rev-vdW-DF2": -2.34, "r²SCAN+rVV10": -2.31, "optB88-vdW": -2.33, "RPBE": -1.07}, {"member": "IrAl(110)", "note": "It has a ring that lies on the slab, and holds its Al by only one carbon, so it's well on the way to splitting.", "rev-vdW-DF2": -3.14, "r²SCAN+rVV10": -3.56, "optB88-vdW": -2.91, "RPBE": -1.33}, {"member": "NiAl(100)", "note": "It has a ring that lies on the slab, and holds its Al by only one carbon, so it's well on the way to splitting. In DFT 1 of its 4 starts didn't stay whole, and the lowest of those became AlCl2* + (Cp)*, so this minimum may be a high and short-lived one, whose energy is no guide to how strongly the face binds it.", "rev-vdW-DF2": -3.23, "r²SCAN+rVV10": -3.22, "optB88-vdW": -3.38, "RPBE": -1.71}, {"member": "NiAl(110)", "rev-vdW-DF2": -1.67, "r²SCAN+rVV10": -1.69, "optB88-vdW": -1.77, "RPBE": -0.31}, {"member": "Ni₂Al₃(10-11)", "rev-vdW-DF2": -2.46, "r²SCAN+rVV10": -2.45, "optB88-vdW": -2.59, "RPBE": -1.46}, {"member": "RhAl(110)", "note": "It has a ring that lies on the slab, and holds its Al by only one carbon, so it's well on the way to splitting.", "rev-vdW-DF2": -2.69, "r²SCAN+rVV10": -2.99, "optB88-vdW": -2.53, "RPBE": -0.88}, {"member": "RuAl(100)", "rev-vdW-DF2": -2.45, "r²SCAN+rVV10": -2.42, "optB88-vdW": -2.57, "RPBE": -1.23}, {"member": "RuAl(110)", "note": "It has a ring that lies on the slab, and holds its Al by only one carbon, so it's well on the way to splitting.", "rev-vdW-DF2": -3.45, "r²SCAN+rVV10": -3.71, "optB88-vdW": -3.32, "RPBE": -1.51}, {"member": "γ-TiAl(110)", "rev-vdW-DF2": -2.03, "r²SCAN+rVV10": -2.03, "optB88-vdW": -2.05, "RPBE": -0.83}, {"member": "η₂-CuAl(001)", "rev-vdW-DF2": -2.27, "r²SCAN+rVV10": -2.28, "optB88-vdW": -2.4, "RPBE": -0.97}, {"member": "θ-CuAl₂(001)", "rev-vdW-DF2": -1.75, "r²SCAN+rVV10": -1.6, "optB88-vdW": -1.89, "RPBE": -0.79}, {"member": "θ-CuAl₂(101)", "rev-vdW-DF2": -1.67, "r²SCAN+rVV10": -1.8, "optB88-vdW": -1.74, "RPBE": -0.42}], "agreement": {"margin": 0.05, "all methods but RPBE": {"on_each_member's_sign": {"agree": 16, "disagree": 0}, "on_each_pair's_order": {"agree": 106, "disagree": 7, "too_close_to_tell": 7}}, "all methods": {"on_each_member's_sign": {"agree": 16, "disagree": 0}, "on_each_pair's_order": {"agree": 95, "disagree": 14, "too_close_to_tell": 11}}, "r²SCAN+rVV10 against rev-vdW-DF2": {"on_each_member's_sign": {"agree": 16, "disagree": 0}, "on_each_pair's_order": {"agree": 111, "disagree": 3, "too_close_to_tell": 6}, "mean_difference": -0.0763, "mean_absolute_difference_as_percent_of_the_mean_size": 5.0, "mean_absolute_difference_in_changes_between_members_as_percent_of_their_mean_size": 28.8}, "optB88-vdW against rev-vdW-DF2": {"on_each_member's_sign": {"agree": 16, "disagree": 0}, "on_each_pair's_order": {"agree": 109, "disagree": 3, "too_close_to_tell": 8}, "mean_difference": -0.0131, "mean_absolute_difference_as_percent_of_the_mean_size": 4.4, "mean_absolute_difference_in_changes_between_members_as_percent_of_their_mean_size": 21.8}, "RPBE against rev-vdW-DF2": {"on_each_member's_sign": {"agree": 16, "disagree": 0}, "on_each_pair's_order": {"agree": 101, "disagree": 9, "too_close_to_tell": 10}, "mean_difference": 1.41, "mean_absolute_difference_as_percent_of_the_mean_size": 57.9, "mean_absolute_difference_in_changes_between_members_as_percent_of_their_mean_size": 51.1}}}]}